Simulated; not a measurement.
{"formula": "C24H20Cl2O2", "space_group": "P-1", "property": "orbital make-up of the electronic states", "method": {"name": "r²SCAN+rVV10, with Löwdin's projections of the states", "program": "our DFT code", "known_error": "In our tests on 61 crystals, our DFT code and VASP agreed within 0.05 eV on a centre and 1 point on a share nine times in ten, but another choice of orbitals often changes a share by 10 to 60% of itself, and typically moves a centre by 0.1 eV, or by 0.3 for an early metal's d and 0.7 for a metal's p."}, "notes": ["Our DFT code projects the states on free atoms' orbitals, made orthogonal by Löwdin's method, and our own script averages over energy, so counts and shares are approximate.", "A shell's centre is the mean energy of the middle 80% of its filled states, over all its element's atoms, and its marks are the means around their 10% and 90% points. Its count includes its share of the bonds, so a formally empty shell has one too.", "What a shell has below the lowest energy that is counted, as in the 2s bands of N, O and F, is left out, so its count can be short.", "Energies are from the valence-band top, and states are counted down to −12 eV. A shell may have gaps between its marks, so its centre is a mean and needn't be a level. Weight in a distant band can pull a mark far out, and the centre too.", "The shares of the highest filled and the lowest empty state are means over any states that are degenerate with them. Those within 0.3 eV can differ, since a flatter band nearby can outweigh that state.", "The rest of the states lies in shells that aren't named, such as most elements' outer s, or in no orbital, as between the atoms.", "The remaining notes are on the crystal's structure and ground state.", "In a crystal of molecules, the gap in r²SCAN+rVV10 was typically 35 to 45% narrower than by G₀W₀ in our tests."], "values": {"filled_shells": {"C 2p": {"electrons_per_atom": 2.8, "centre_eV": -4.78, "lower_mark_eV": -9.2, "upper_mark_eV": -1.1}, "H 1s": {"electrons_per_atom": 0.7, "centre_eV": -5.2, "lower_mark_eV": -9.7, "upper_mark_eV": -3.0}, "O 2p": {"electrons_per_atom": 4.6, "centre_eV": -3.48, "lower_mark_eV": -6.7, "upper_mark_eV": -0.5}, "Cl 3p": {"electrons_per_atom": 5.0, "centre_eV": -3.4, "lower_mark_eV": -6.8, "upper_mark_eV": -1.6}}, "shares_within_0.3_eV_of_the_valence_band_top_percent": {"C 2p": 70, "O 2p": 19, "H 1s": 8, "Cl 3p": 1, "the rest": 2}, "shares_within_0.3_eV_of_the_conduction_band_bottom_percent": {"C 2p": 74, "O 2p": 18, "Cl 3p": 3, "the rest": 5}, "shares_of_the_highest_filled_state_percent": {"C 2p": 86, "H 1s": 11, "Cl 3p": 2, "the rest": 1}, "shares_of_the_lowest_empty_state_percent": {"C 2p": 74, "O 2p": 18, "Cl 3p": 4, "the rest": 4}}, "structure": {"cell": {"a": 5.885, "b": 7.557, "c": 10.866, "alpha": 82.62, "beta": 75.42, "gamma": 82.93}, "sites": [["C", "2i", 0.0515, 0.3282, 0.3353], ["C", "2i", 0.0151, 0.7662, 0.4408], ["C", "2i", 0.1215, 0.3175, 0.4487], ["C", "2i", 0.1022, 0.3238, 0.0239], ["C", "2i", 0.1145, 0.6132, 0.9001], ["C", "2i", 0.1541, 0.744, 0.6679], ["C", "2i", 0.2086, 0.1354, 0.0481], ["C", "2i", 0.2196, 0.4394, 0.9228], ["C", "2i", 0.2364, 0.7323, 0.7873], ["C", "2i", 0.2205, 0.84, 0.4411], ["C", "2i", 0.2876, 0.8283, 0.5553], ["C", "2i", 0.4574, 0.3763, 0.8438], ["H", "2i", 0.1011, 0.062, 0.1307], ["H", "2i", 0.1575, 0.3924, 0.2488], ["H", "2i", 0.2267, 0.0598, 0.966], ["H", "2i", 0.2791, 0.3746, 0.4527], ["H", "2i", 0.3225, 0.9074, 0.3543], ["H", "2i", 0.384, 0.134, 0.0649], ["H", "2i", 0.4452, 0.8845, 0.5602], ["H", "2i", 0.4042, 0.612, 0.1073], ["H", "2i", 0.4674, 0.2355, 0.8285], ["H", "2i", 0.5009, 0.4531, 0.7502], ["O", "2i", 0.4025, 0.8117, 0.792], ["Cl", "2i", 0.0742, 0.2233, 0.7002]], "relaxed_in": "r²SCAN+rVV10", "starting_structure": "a measured one from the Crystallography Open Database"}, "ground_state": {"method": "r²SCAN+rVV10", "program": "our DFT code", "energy_above_hull_meV_per_atom": 184, "magnetic_order": "none"}, "notes_on_the_results": {"notes": ["The remaining notes are on the crystal's structure and ground state.", "Its volume ends 9% smaller and its cell's b ends 7% shorter than in the measured structure from which it began. The calculation leaves out thermal and zero-point expansion."]}, "run_times": {"this_property": ["Our DFT code, r²SCAN+rVV10 single point with density of states (48 atoms, 60 k-points, 480-point k-mesh for the density of states): 97 s on 16 vCPUs (AMD EPYC)."]}}